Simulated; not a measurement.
{"film": "Pt", "face": "Pt(111)", "precursor": "Pt(MeCp)(CH3)3", "co_reactants": ["HCOOH"], "abbreviations": {"MeCpH": "1-methylcyclopentadiene, C6H8", "MeCp": "methylcyclopentadienyl, C6H7"}, "about": "A calculated cycle of thermal atomic layer deposition (ALD), in growth on one face of the film itself, so it says nothing of nucleation on another material. Its values are calculated, and use a measurement only where they say so. The precursor and the process may never have been tried, and volatility wasn't calculated. * marks an adsorbed species, (g) a gas and (s) a solid. Formulas show which atoms are joined, and no multiple bonds.", "caveat": "In rev-vdW-DF2's tests of this slab with Cl, CO and an adatom, a finer k-mesh than the energies' moved an energy of adsorption by up to 0.02 eV (1.5%), a wider cell (where the site was the same) by 0.03 eV (1.7%), and more held layers by 0.04 eV (2.7%), where the percentages are of those energies' mean size.", "series": ["Thermal ALD on Pt(111) with HCOOH, in which the metal's precursor changes", "Thermal ALD on Pt(111) from Pt(MeCp)(CH3)3, in which the co-reactant changes", "Thermal ALD from Pt(MeCp)(CH3)3 and HCOOH, in which the film or its face changes"], "conditions": "Pt(MeCp)(CH3)3 at 10 Pa for 2 s, then HCOOH at 100 Pa for 10 s, each followed by 5 s in vacuum.", "method": {"slab": "The slab was cut from the crystal at rev-vdW-DF2's lattice (a = 3.954 Å), and is 6.8 Å thick, with its lowest 50% of atoms held.", "dft": "Plane-wave PAW DFT in our DFT code. Each adsorbed fragment and each step was calculated alone on a slab about 11 to 14 Å wide. Learned potentials proposed poses and paths, and rev-vdW-DF2 gave the structures and the adsorbates' harmonic vibrations. r²SCAN+rVV10, optB88-vdW and RPBE are single points on those. optB88-vdW is close kin to rev-vdW-DF2, so their agreement shows little. RPBE has no dispersion, and can leave a molecule unbound on those structures, which acts as a false barrier to its landing, so its kinetics means little for bulky precursors.", "network": "The steps were listed by rule: the loss of each ligand, the scissions of small fragments, chosen transfers of H and of ligands, and the ways to volatile products. A step outside that list may be faster. A metal complex or silane that any of our cycles doses is taken only in the pose in which it lands, even where a step makes it on the face. Some have a form that is lower by 0.2 to about 2 eV, so such a step can be far too slow. A larger ligand breaks down only by the one or two routes that a rough search with the learned potential PET-MAD found easiest, and takes H in one order. That choice matters: for one Ru precursor, adding other cycles' carbon fragments cut the growth 7 to 600 times, and the precursor's own deposition thousands of times.", "rates": "Harmonic transition-state theory, on the adsorbates' own modes less a saddle's lowest, with those under 50 cm⁻¹ raised to that, and ideal gases with their full entropy. There's no tunnelling, and equivalent paths count once. Diffusion and a molecule's landing in its adsorbed state are assumed to have no barrier. An atom joins or leaves a solid, with no barrier, as a bare adatom. On a flat face a lone one usually lies well above the solid, so the last ligand may leave more easily at a real step or island. A metal atom can also do so with one of the face's O, as at a kink, and in a further run with one halogen. Either can give etching, which may or may not be real. Where DFT's layers of a compound film's own elements, or of Al or Zn, gather into islands, atoms also pass straight between those and the solids, which can speed etching as well as growth, though a step's values are a lone adatom's. Other atoms first have to leave theirs.", "simulation": "Our own mean-field rate equations, with 15 sites a nm² and nothing fitted to measurements, ran from the clean face for up to 100 cycles. Residues can go on building up for thousands, so even a growth that isn't marked as still changing may later fall, or stop. By-products never return, one with a metal, Si or B but no C or H leaves no faster than its vapour pressure in that functional allows (where it isn't also a reactant, and the calculated solids and 100 Pa of O2 can make it up; RPBE's is often many powers of ten above the others', and can give false etching), and the face keeps its structure. In a cycle, residues stay on top and block the face, and a solid that their chemical potentials favour is only noted. The precursor was also run by itself, on the steps that all its cycles on this face share, and once more with its metal's carbides, nitrides, oxides and phosphides free to grow and one atomic layer of the film within reach. Any carbon of its own can also become graphite, with no barrier, in a third such run, and in no other. In those three its own O, and its N except on a nitride, are crowded as its other fragments are. No other solid has a surface of its own, so the model can miss the growth of an oxide that ends a real window. The cycles ended sooner only where they repeated exactly, or were very slow to integrate. Any others are marked as still changing if their deposit varied by over 5% plus 0.005 atoms a nm² in the last 30, unless they swing. A swing's mean can depend on the time steps. Bare foreign adatoms that are under 1e-20 a site name no solid, unless the face also holds islands of them, or bare carbon chains.", "crowding": "A fragment's binding weakens as in DFT's layers of it, or of one with the same two or more atoms other than H, and steeply beyond the densest, which a small cell can make too sharp for a large ligand. Any other, and NH3, is raised by the layer's spreading pressure times its van der Waals footprint, and if it's volatile by at most its binding. Any attraction in DFT's layers is left out, unless single atoms gather into islands. A gas with a calculated vapour pressure counts as volatile above 1e-4 Pa, a sharp switch that can itself start or stop the growth. Only this cycle's own layers lend their curves, so another cycle on this face may crowd the same fragment differently. A molecule that may lie on top of the layer takes almost no room, so one that evaporates slowly can pile up past a layer. A metal complex's saddle is raised as its reactants are, and any other by the mean of its two sides. There are no hydrogen bonds between unlike species, so NH3 and H2O are hindered too much. In 5678 of our rev-vdW-DF2 calculations of a fragment or a saddle in a layer of another, made after this rule was chosen, the mean rise was 0.52 eV, and 0.80 eV by this rule, whose mean error was 0.50 eV (77% of the rises' mean size). 40% of those layers were of O, CO, Cl or F, and 75% on pure metals. A full layer can jam, since a step's products need their whole size in it, which can give a false lack of growth. Growth can be very sensitive to those sizes: making one residue 7% smaller cut one cycle's a hundredfold, and giving fragments that differ only in H their own sizes, in place of one, moved some onsets by over 200 K, in several functionals alike. The model also assumes that H crowds only H, that bare metal atoms crowd only each other, that a co-reactant's own O, N, halogen, Si, B, Al or Zn species crowd only each other (but for O beside a halide or oxide precursor), and that all the rest crowd each other. In DFT's layers those groups do crowd each other. The assumption stands in for a real layer's defects and for reactions on top of it, so the groups' amounts can add up to more than a real face holds. One further run has a single group. Where a layer was calculated in two cells, and its lone fragment binds more strongly in the wider one than in the narrower, that gain is left out, as is any smaller repulsion."}, "checks_against_measurements": ["This model missed our pass mark against published processes (70% of each outcome right, and temperatures within 50 K, better than guessing their median and 75% in order). So did an earlier version, whose cases guided its changes. It ran at its own doses, on flat faces, and is fitted to no case, but wasn't built blind to any. Growth counted, self-limited or not, at any temperature that the paper tried, unless one foreign solid stayed favoured. The figures are rev-vdW-DF2's. Its new cases are too few for a pass. Of 6 processes that grew the metal, it grew it in 3, but all of those are just old cases with one more dose. In 6 that grew an oxide or a nitride, it grew no metal, but nothing else either. For 7 precursors, its temperatures of decomposition were a mean 219 K from the published ones (42% of the absolute temperature; +162 K with its sign), or 120 K (23%; +40 K) if their carbon can become graphite, against 85 K for guessing their median. Many of the published ones are only upper bounds, and one is disputed. On the old cases, which are no test of the changes, it grew the metal in 19 of the 24 that did (RPBE in 4, and rev-vdW-DF2 in 2 if every adsorbate crowds every other), and wrongly in 3 of the 11 that didn't. It was off by 78 K (16%; +58 K) in 18 lowest reported temperatures of growth, against 47 K for guessing, and by 267 K (50%; +255 K) in 8 of decomposition, or 126 K (24%; +37 K) with graphite, against 86 K. Temperatures outside 50 to 650 °C count as those ends, and without graphite 9 of the 15 precursors didn't decompose below 650 °C. Most of the processes that grew the metal burn the ligands of Ru, Rh or Ir, and none confirms the model's growth from a chloride, or of a silicide or an aluminide.", "The model also missed our pass mark on published processes for Co, Cu, Ni, Pt, W and four nitrides, with no silicide or aluminide among them. They were listed beforehand, but the model was then changed after runs on closely related cycles, and a few weren't calculated. In rev-vdW-DF2 it grew the metal in 13 of 15 that did (7 if every adsorbate crowds every other, and 4 in RPBE), though two of those were only a Cu precursor's own decomposition. The count stayed at 13 until more of nitrogen's steps were added, which made it 14, but that came after these results had been seen, so the gain is no test. It grew the metal in just 2 of 12 more that had been set aside as poorer tests. It grew a conducting nitride in 2 of 10 that did, and only from 450 °C. Of 28 that gave an oxide, another nitride or nothing, it wrongly grew the conductor in 11 (4 with that crowding), and nothing in 14. With O₂ or O₃ as the only co-reactant, all 12 processes of Co, Cu, Ni and W really gave oxides, but it gave the metal in 7. It was off by a mean 122 K (23% of the absolute temperature; +89 K with its sign) in 11 lowest reported temperatures of growth, most of all on the nitrides, against 79 K for guessing their median. In 11 temperatures of decomposition, many only bounds and none on Cu or Ni, it was off by 264 K (51%; +264 K), or 135 K (26%; +84 K) with graphite, against 66 K. Those figures count as 650 °C the 2 that didn't grow below that, and the 7 that didn't decompose (1 with graphite).", "Against the tabulated enthalpies of 26 whole reactions of 12 precursors (halides, carbonyls and RuO₄), for each molecule of precursor, the mean absolute error was 1.57 eV (47% of the mean size) in rev-vdW-DF2, 1.59 (47%) in r²SCAN+rVV10, 1.94 (57%) in optB88-vdW and 1.76 (52%) in RPBE. Every one was too far uphill in every method, so the methods' spread doesn't show this error. VASP repeated three of them in all but RPBE, and was a further 0.05 to 0.36 eV uphill (2% to 13% of the error). In rev-vdW-DF2, 93 differences between them of over 0.3 eV (5.1 on average) were 15% off, and 95% had the right sign. So rev-vdW-DF2 missed our pass mark (0.5 eV and 15%). For 3 that burn two precursors' ligands, the mean absolute error was 5.53 eV (8.9% of the mean size) in rev-vdW-DF2, 4.46 (7.1%) in r²SCAN+rVV10, 5.67 (9.1%) in optB88-vdW and 4.88 (7.8%) in RPBE. So rev-vdW-DF2 missed our pass mark (the same).", "Against 15 barriers of small molecules on Ru, Rh, Ir and NiAl, derived from measurements (three are those of functionals that match molecular beams, one of them RPBE), the mean absolute error was 0.41 eV (46% of the mean size) in rev-vdW-DF2, 0.50 (55%) in r²SCAN+rVV10, 0.35 (39%) in optB88-vdW and 0.16 (18%) in RPBE. On average rev-vdW-DF2 put the 7 from the gas 0.56 eV (77%) too low, the 5 splittings on the surface 0.29 eV (31%) too low and the 3 recombinations 0.28 eV (22%) too high. In rev-vdW-DF2, 29 differences between them of over 0.2 eV (0.87 on average) were 58% off, and 86% had the right sign. So rev-vdW-DF2 missed our pass mark (0.2 eV and 25%, with differences under 50% off and 85% right in sign). RPBE met it. Trends between faces are barely tested. No measured case had a halogen, a precursor or a large ligand, or was on Mo or a silicide.", "Against 9 binding energies of H, O and small molecules on Ru, Rh and Ir, derived from measurements, the mean absolute error was 0.33 eV (29% of the mean size) in rev-vdW-DF2, 0.49 (43%) in r²SCAN+rVV10, 0.33 (29%) in optB88-vdW and 0.29 (25%) in RPBE. In rev-vdW-DF2, all of them were too strong. RPBE's error is mostly that of NH₃ and two alkanes, which it binds too weakly or not at all. In rev-vdW-DF2, 7 differences between them of over 0.2 eV (0.61 on average) were 25% off, and 100% had the right sign. So rev-vdW-DF2 missed our pass mark (0.2 eV and 25%, with differences under 50% off and 85% right in sign). Trends between faces are barely tested. No measured case had a halogen, a precursor or a large ligand, or was on Mo or a compound."], "this_network": {"fragments": 74, "steps": {"with a saddle": 106, "with no saddle on their lowest proposed path": 4, "with an estimated top": 3, "left out for want of a value": 1}, "layers": 12, "left_out": ["CH3OH* → CH3* + OH*"]}, "how_steps_are_given": "Each functional's list is the reaction energy and the barrier (electronic, in eV), and log10 of the rate constant per second at 200, 300 and 400 °C. All are for the bare face, and count from reactants that lie apart, so crowding changes them. A rate is the constant times each reactant's coverage, and a landing's is for one site at its dose's pressure. The bonds and the prefactor are rev-vdW-DF2's, and the prefactor goes with the electronic barrier at 300 °C. The lists of fastest steps rank only scissions, chosen transfers and desorption, and not additions or most other reverse steps, which may be faster.", "cycle": {"simulation": "rev-vdW-DF2's at 400 °C", "outcome": "self-limited growth, with solid C favoured", "its last cycle's balance for each Pt atom, to two figures, without traces but with side reactions, which an endless supply of gas can make huge": "Pt(MeCp)(CH3)3(g) + 24000 HCOOH(g) → Pt(s) + 0.2 cyclo[C(CH2)CHCHCHCH](g) + 24000 CO2(g) + 710 CO(g) + 24000 H2(g) + 700 H2O(g)", "route": "One closed route along that cycle's net flows, for one unit of Pt. Others run beside it, so its net reaction needn't be the balance.", "net": {"reaction": "Pt(MeCp)(CH3)3(g) + 9 HCOOH(g) → Pt(s) + 18 CO(g) + 17 H2(g)", "electronic energy, and free energy at 200, 300 and 400 °C with each gas at 1 bar, in eV": {"rev-vdW-DF2": [22.04, 1.71, -1.64, -5.02], "r²SCAN+rVV10": [24.2, 3.87, 0.52, -2.87], "optB88-vdW": [20.47, 0.15, -3.21, -6.59], "RPBE": [18.97, -1.36, -4.71, -8.09]}, "agreement": "The functionals disagree on the sign at 300 °C, where they differ by up to 5.23 eV, or 208% of its mean size.", "by_other_methods": {"about": "Enthalpy at 298 K, partly from measurement. The gases and the solid's free atoms are in each method, in Gaussians, with rev-vdW-DF2's vibrations. The atoms condense by their elements' measured enthalpies of sublimation (CRC Handbook, 2000), and a compound forms from its elements in rev-vdW-DF2. It has no spin–orbit coupling, whose lowering of a heavy atom would put deposition further downhill. No rate or simulation uses it. Against the tabulated enthalpies of 12 reductions of gaseous halides and oxides by H₂, the mean absolute error was 0.46 eV (20% of the mean size) in ωB97M-V, 0.55 (23%) in ωB97M(2) and 0.35 (15%) in CCSD(T). So ωB97M-V missed our pass mark (0.5 eV and 15%). On the 26 reactions by which the slabs' methods were checked, the mean absolute error was 0.72 eV (21% of the mean size) in ωB97M-V, 0.85 (25%) in ωB97M(2) and 0.32 (9.4%) in CCSD(T). On the 3 that burn ligands, the mean absolute error was 1.68 eV (2.7% of the mean size) in ωB97M-V, 1.68 (2.7%) in ωB97M(2) and 0.32 (2.1%) in CCSD(T) (on the 1 that gave a value). No scored case had Rh or Ir.", "enthalpy_at_25_°C_eV": {"CCSD(T)": 12.29, "ωB97M-V": 13.35, "ωB97M(2)": 13.22}}}, "doses": [{"dose": "Pt(MeCp)(CH3)3", "sum": "Pt(MeCp)(CH3)3(g) → Pt(s) + CCHCHCHC* + CCHCHC* + 11/2 H2(g)", "steps": [{"step": "Pt(MeCp)(CH3)3(g) → Pt(MeCp)(CH3)3*", "rev-vdW-DF2": [-1.46, 0.0, 3.7, 3.6, 3.6], "r²SCAN+rVV10": [-1.87, 0.0, 3.7, 3.6, 3.6], "optB88-vdW": [-1.49, 0.0, 3.7, 3.6, 3.6], "RPBE": [0.25, 0.25, -5.0, -4.4, -4.0]}, {"step": "Pt(MeCp)(CH3)3* → Pt(CH3)3* + (MeCp)*", "rev-vdW-DF2": [-2.26, 0.48, 8.1, 8.9, 9.5], "r²SCAN+rVV10": [-2.55, 0.44, 8.6, 9.3, 9.8], "optB88-vdW": [-2.19, 0.44, 8.6, 9.3, 9.8], "RPBE": [-1.66, 6.4, 7.5, 8.3], "bonds_at_the_saddle": "Pt–C 3.25 Å", "log10_prefactor": 13.1}, {"step": "(MeCp)* → cyclo[C(CH2)CHCHCHCH]* + H*", "rev-vdW-DF2": [-0.33, 0.77, 6.5, 7.7, 8.6], "r²SCAN+rVV10": [-0.47, 0.73, 6.9, 8.0, 8.8], "optB88-vdW": [-0.24, 0.86, 5.5, 6.9, 7.9], "RPBE": [-0.11, 0.94, 4.6, 6.1, 7.2], "bonds_at_the_saddle": "C–H 1.46 Å", "log10_prefactor": 14.4}, {"step": "cyclo[C(CH2)CHCHCHCH]* → cyclo[C(CH2)CCHCHCH]* + H*", "rev-vdW-DF2": [0.83, 1.46, -1.2, 1.3, 3.0], "r²SCAN+rVV10": [0.72, 1.42, -0.8, 1.6, 3.3], "optB88-vdW": [0.95, 1.58, -2.5, 0.2, 2.1], "RPBE": [0.94, 1.59, -2.6, 0.1, 2.0], "bonds_at_the_saddle": "C–H 1.69 Å", "log10_prefactor": 14.1}, {"step": "cyclo[C(CH2)CCHCHCH]* → cyclo[C(CH)CCHCHCH]* + H*", "rev-vdW-DF2": [0.31, 0.97, 4.6, 6.2, 7.4], "r²SCAN+rVV10": [0.28, 1.0, 4.3, 5.9, 7.1], "optB88-vdW": [0.33, 0.98, 4.4, 6.1, 7.2], "RPBE": [0.2, 0.88, 5.6, 7.0, 8.0], "bonds_at_the_saddle": "C–H 1.54 Å", "log10_prefactor": 14.7}, {"step": "cyclo[C(CH)CCHCHCH]* → CHCCHCHCHC*", "rev-vdW-DF2": [-0.51, 0.99, 3.4, 5.2, 6.5], "r²SCAN+rVV10": [-0.51, 1.03, 3.0, 4.9, 6.2], "optB88-vdW": [-0.55, 1.01, 3.2, 5.0, 6.3], "RPBE": [-0.69, 0.97, 3.6, 5.4, 6.6], "bonds_at_the_saddle": "C–C 2.02 Å", "log10_prefactor": 13.9}, {"step": "CHCCHCHCHC* → CCHCHCHC* + CH*", "rev-vdW-DF2": [-0.51, 1.11, 1.9, 3.9, 5.3], "r²SCAN+rVV10": [-0.69, 1.06, 2.4, 4.3, 5.6], "optB88-vdW": [-0.43, 1.19, 1.0, 3.2, 4.7], "RPBE": [-0.38, 1.2, 0.9, 3.1, 4.6], "bonds_at_the_saddle": "C–C 1.91 Å", "log10_prefactor": 13.6}, {"step": "Pt(CH3)3* → Pt(CH3)2* + CH3*", "rev-vdW-DF2": [-0.18, 0.66, 6.1, 7.2, 8.0], "r²SCAN+rVV10": [-0.26, 0.62, 6.6, 7.6, 8.3], "optB88-vdW": [-0.16, 0.71, 5.6, 6.8, 7.7], "RPBE": [-0.17, 0.88, 3.8, 5.3, 6.4], "bonds_at_the_saddle": "Pt–C 2.17 Å", "log10_prefactor": 13.0}, {"step": "Pt(CH3)2* → Pt(CH3)* + CH3*", "note": "Its lowest proposed path had no saddle. Any further barrier is the height of a pose on that path over the lowest one.", "rev-vdW-DF2": [-0.04, 0.41, 8.5, 9.1, 9.6], "r²SCAN+rVV10": [-0.14, 0.34, 9.2, 9.8, 10.2], "optB88-vdW": [-0.01, 0.45, 8.0, 8.8, 9.3], "RPBE": [0.06, 0.61, 6.4, 7.4, 8.2], "log10_prefactor": 12.8}, {"step": "Pt(CH3)* → Pt* + CH3*", "note": "Its lowest proposed path had no saddle. Any further barrier is the height of a pose on that path over the lowest one.", "rev-vdW-DF2": [0.22, 5.6, 6.7, 7.5], "r²SCAN+rVV10": [0.2, 5.6, 6.8, 7.6], "optB88-vdW": [0.18, 5.6, 6.8, 7.5], "RPBE": [0.38, 0.86, 3.3, 4.8, 5.9], "log10_prefactor": 12.4}, {"step": "CH3* → CH2* + H*", "times": "3", "rev-vdW-DF2": [0.09, 0.7, 5.6, 6.7, 7.5], "r²SCAN+rVV10": [-0.02, 0.63, 6.4, 7.3, 8.0], "optB88-vdW": [0.22, 0.83, 4.2, 5.6, 6.5], "RPBE": [0.28, 0.88, 3.7, 5.2, 6.2], "bonds_at_the_saddle": "C–H 1.54 Å", "log10_prefactor": 12.9}, {"step": "CH2* → CH* + H*", "times": "3", "rev-vdW-DF2": [-0.62, 0.18, 12.1, 12.3, 12.4], "r²SCAN+rVV10": [-0.77, 0.08, 13.0, 13.1, 13.1], "optB88-vdW": [-0.5, 0.28, 11.0, 11.3, 11.6], "RPBE": [-0.52, 0.27, 11.2, 11.5, 11.7], "bonds_at_the_saddle": "C–H 1.35 Å", "log10_prefactor": 13.9}, {"step": "CH* → C* + H*", "times": "3", "rev-vdW-DF2": [0.46, 1.2, 1.6, 3.6, 5.1], "r²SCAN+rVV10": [0.29, 1.1, 2.6, 4.5, 5.8], "optB88-vdW": [0.55, 1.3, 0.5, 2.8, 4.4], "RPBE": [0.61, 1.36, -0.1, 2.2, 3.9], "bonds_at_the_saddle": "C–H 1.54 Å", "log10_prefactor": 14.2}, {"step": "CH* + C* → CHC*", "rev-vdW-DF2": [0.85, 1.52, -3.2, -0.4, 1.6], "r²SCAN+rVV10": [1.0, 1.57, -3.8, -0.9, 1.2], "optB88-vdW": [0.84, 1.59, -4.0, -1.1, 1.0], "RPBE": [0.84, 1.65, -4.6, -1.5, 0.6], "bonds_at_the_saddle": "C–C 1.52 Å", "log10_prefactor": 13.0}, {"step": "CHC* + H* → C2H2*", "rev-vdW-DF2": [-0.66, 5.6, 6.9, 7.7], "r²SCAN+rVV10": [-0.5, 0.74, 4.6, 6.0, 7.0], "optB88-vdW": [-0.78, 0.61, 5.9, 7.1, 8.0], "RPBE": [-0.79, 0.6, 6.1, 7.2, 8.0], "bonds_at_the_saddle": "C–H 1.58 Å", "log10_prefactor": 12.5}, {"step": "C2H2* + C* → CHCHC*", "rev-vdW-DF2": [0.11, 1.41, -1.6, 1.0, 2.8], "r²SCAN+rVV10": [0.22, 1.59, -3.5, -0.6, 1.5], "optB88-vdW": [0.08, 1.36, -1.1, 1.4, 3.2], "RPBE": [0.05, 1.35, -0.9, 1.5, 3.3], "bonds_at_the_saddle": "C–C 2.11 Å", "log10_prefactor": 13.4}, {"step": "CHCHC* + C* → CCHCHC*", "rev-vdW-DF2": [-0.48, 1.35, -1.1, 1.4, 3.2], "r²SCAN+rVV10": [-0.31, 1.56, -3.3, -0.5, 1.5], "optB88-vdW": [-0.5, 1.33, -0.9, 1.5, 3.3], "RPBE": [-0.54, 1.31, -0.7, 1.7, 3.4], "bonds_at_the_saddle": "C–C 2.19 Å", "log10_prefactor": 13.3}, {"step": "2 H* → H2*, with no saddle by assumption", "times": "11/2", "note": "Many starts of H2* fell apart as they relaxed on the learned potential PET-MAD, so the simulation lets it split and rejoin with no saddle, beside any path that has one. DFT didn't test that.", "reaction_energy_eV": {"rev-vdW-DF2": 0.86, "r²SCAN+rVV10": 1.13, "optB88-vdW": 0.69, "RPBE": 0.65}}, {"step": "H2* → H2(g)", "times": "11/2", "rev-vdW-DF2": [0.06, 0.06, 11.6, 11.6, 11.5], "r²SCAN+rVV10": [0.08, 0.08, 11.4, 11.4, 11.3], "optB88-vdW": [0.07, 0.07, 11.5, 11.5, 11.4], "RPBE": [-0.04, 0.0, 12.7, 12.4, 12.3], "log10_prefactor": 12.1}, {"step": "Pt* → Pt(s)", "reaction_energy_eV": {"rev-vdW-DF2": -1.16, "r²SCAN+rVV10": -1.13, "optB88-vdW": -1.11, "RPBE": -1.03}}]}, {"dose": "HCOOH", "sum": "CCHCHCHC* + CCHCHC* + 9 HCOOH(g) → 18 CO(g) + 23/2 H2(g)", "steps": [{"step": "CCHCHCHC* → CHCHCHC* + C*", "rev-vdW-DF2": [0.67, 1.64, -4.7, -1.7, 0.4], "r²SCAN+rVV10": [0.42, 1.47, -2.9, -0.3, 1.6], "optB88-vdW": [0.72, 1.75, -5.9, -2.7, -0.4], "RPBE": [0.83, 1.87, -7.1, -3.7, -1.3], "bonds_at_the_saddle": "C–C 2.22 Å", "log10_prefactor": 12.7}, {"step": "CHCHCHC* → CCHCHC* + H*", "rev-vdW-DF2": [-0.17, 0.46, 9.1, 9.7, 10.2], "r²SCAN+rVV10": [-0.39, 0.29, 10.9, 11.2, 11.5], "optB88-vdW": [0.06, 0.71, 6.5, 7.6, 8.4], "RPBE": [0.11, 0.77, 5.8, 7.1, 7.9], "bonds_at_the_saddle": "C–H 1.51 Å", "log10_prefactor": 13.8}, {"step": "CCHCHC* → CHCHC* + C*", "times": "2", "rev-vdW-DF2": [0.48, 1.83, -5.7, -2.4, 0.0], "r²SCAN+rVV10": [0.31, 1.87, -6.2, -2.8, -0.3], "optB88-vdW": [0.5, 1.83, -5.7, -2.4, 0.0], "RPBE": [0.54, 1.85, -6.0, -2.6, -0.2], "bonds_at_the_saddle": "C–C 2.19 Å", "log10_prefactor": 13.7}, {"step": "HCOOH(g) → HCOOH*", "times": "9", "rev-vdW-DF2": [-0.62, 0.0, 5.1, 5.0, 5.0], "r²SCAN+rVV10": [-0.82, 0.0, 5.1, 5.0, 5.0], "optB88-vdW": [0.0, 5.1, 5.0, 5.0], "RPBE": [0.04, 0.04, 0.9, 1.1, 1.3]}, {"step": "CHCHC* → C2H2* + C*", "times": "2", "rev-vdW-DF2": [-0.11, 1.31, -0.1, 2.3, 3.9], "r²SCAN+rVV10": [-0.22, 1.37, -0.7, 1.8, 3.5], "optB88-vdW": [-0.08, 1.28, 0.2, 2.5, 4.1], "RPBE": [-0.05, 1.3, 0.0, 2.3, 4.0], "bonds_at_the_saddle": "C–C 2.11 Å", "log10_prefactor": 13.8}, {"step": "HCOOH* → COOH* + H*", "times": "9", "rev-vdW-DF2": [-0.46, 0.68, 6.8, 7.9, 8.7], "r²SCAN+rVV10": [-0.68, 0.68, 6.9, 8.0, 8.7], "optB88-vdW": [-0.34, 0.75, 6.2, 7.4, 8.2], "RPBE": [-0.26, 0.69, 6.8, 7.9, 8.7], "bonds_at_the_saddle": "C–H 1.34 Å", "log10_prefactor": 13.9}, {"step": "COOH* → CO* + OH*", "times": "9", "rev-vdW-DF2": [0.13, 0.58, 7.6, 8.6, 9.3], "r²SCAN+rVV10": [0.07, 0.63, 7.1, 8.2, 9.0], "optB88-vdW": [0.14, 0.54, 8.0, 8.9, 9.6], "RPBE": [0.21, 0.57, 7.7, 8.7, 9.5], "bonds_at_the_saddle": "C–O 1.86 Å", "log10_prefactor": 13.7}, {"step": "C2H2* → 2 CH*", "times": "2", "note": "Its lowest proposed path had no saddle. Any further barrier is the height of a pose on that path over the lowest one.", "rev-vdW-DF2": [-0.65, 0.93, 3.4, 5.0, 6.2], "r²SCAN+rVV10": [-0.79, 0.89, 3.8, 5.3, 6.5], "optB88-vdW": [-0.61, 0.97, 3.0, 4.7, 5.9], "RPBE": [-0.66, 0.95, 3.2, 4.8, 6.0], "log10_prefactor": 13.2}, {"step": "CH* → C* + H*", "times": "4", "values": "as above"}, {"step": "OH* + C* → COH*", "times": "9", "rev-vdW-DF2": [-1.29, 0.71, 5.7, 7.0, 7.9], "r²SCAN+rVV10": [-1.1, 0.84, 4.3, 5.8, 6.9], "optB88-vdW": [-1.31, 0.71, 5.7, 7.0, 8.0], "RPBE": [-1.55, 0.61, 6.8, 7.9, 8.7], "bonds_at_the_saddle": "C–O 2.21 Å", "log10_prefactor": 13.3}, {"step": "COH* → CO* + H*", "times": "9", "rev-vdW-DF2": [-0.48, 0.95, 4.2, 5.7, 6.8], "r²SCAN+rVV10": [-0.52, 1.0, 3.7, 5.3, 6.4], "optB88-vdW": [-0.47, 0.98, 3.9, 5.5, 6.6], "RPBE": [-0.48, 1.01, 3.6, 5.2, 6.4], "bonds_at_the_saddle": "O–H 1.31 Å", "log10_prefactor": 14.1}, {"step": "CO* → CO(g)", "times": "18", "rev-vdW-DF2": [1.92, 1.92, -3.7, -0.2, 2.2], "r²SCAN+rVV10": [2.15, 2.15, -6.1, -2.2, 0.5], "optB88-vdW": [1.82, 1.82, -2.6, 0.7, 2.9], "RPBE": [1.41, 1.41, 1.8, 4.3, 6.0], "log10_prefactor": 16.7}, {"step": "2 H* → H2*, with no saddle by assumption", "times": "23/2", "values": "as above"}, {"step": "H2* → H2(g)", "times": "23/2", "values": "as above"}]}]}, "competing_reactions": {"fastest_steps_of_each_reactant_and_ligand": {"Pt(MeCp)(CH3)3*": [{"step": "Pt(MeCp)(CH3)3* → Pt(CH3)3* + (MeCp)*", "values": "as above"}, {"step": "Pt(MeCp)(CH3)3* + H* → Pt(CH3)3* + MeCpH*", "note": "Its top isn't a converged saddle, but is held where a learned potential's was.", "rev-vdW-DF2": [-2.1, 5.7, 7.1, 8.0], "r²SCAN+rVV10": [-2.27, 0.72, 6.2, 7.4, 8.3], "optB88-vdW": [-2.15, 0.8, 5.3, 6.7, 7.7], "RPBE": [-1.64, 1.05, 2.6, 4.5, 5.8], "log10_prefactor": 13.8}, {"step": "Pt(MeCp)(CH3)3* → Pt(cyclo[C(CH2)CHCHCHCH])(CH3)3* + H*", "rev-vdW-DF2": [-1.36, 0.82, 5.7, 7.0, 8.0], "r²SCAN+rVV10": [-1.67, 0.84, 5.5, 6.9, 7.9], "optB88-vdW": [-1.22, 0.84, 5.5, 6.9, 7.8], "RPBE": [-0.23, 0.97, 4.1, 5.7, 6.9], "bonds_at_the_saddle": "C–H 1.68 Å", "log10_prefactor": 14.3}, {"step": "Pt(MeCp)(CH3)3* → Pt(MeCp)(CH3)3(g)", "rev-vdW-DF2": [1.46, 1.46, 3.3, 6.0, 7.8], "r²SCAN+rVV10": [1.87, 1.87, -0.9, 2.5, 4.8], "optB88-vdW": [1.49, 1.49, 3.1, 5.8, 7.6], "RPBE": [-0.25, 0.0, 13.0, 13.1, 13.1], "log10_prefactor": 18.9}], "HCOOH*": [{"step": "HCOOH* → HCOOH(g)", "rev-vdW-DF2": [0.62, 0.62, 10.2, 11.2, 11.9], "r²SCAN+rVV10": [0.82, 0.82, 8.0, 9.4, 10.4], "optB88-vdW": [9.9, 11.0, 11.7], "RPBE": [-0.04, 0.0, 13.0, 13.1, 13.1], "log10_prefactor": 16.7}, {"step": "HCOOH* → HCOO* + H*", "rev-vdW-DF2": [-0.11, 0.52, 8.2, 8.9, 9.5], "r²SCAN+rVV10": [-0.3, 0.5, 8.4, 9.2, 9.7], "optB88-vdW": [-0.06, 0.52, 8.2, 9.0, 9.5], "RPBE": [0.12, 0.61, 7.3, 8.2, 8.9], "bonds_at_the_saddle": "O–H 1.70 Å", "log10_prefactor": 13.5}, {"step": "HCOOH* → COOH* + H*", "values": "as above"}], "CH3*": [{"step": "CH3* → CH2* + H*", "values": "as above"}, {"step": "CH3* → CH3(g)", "rev-vdW-DF2": [2.28, 2.28, -7.2, -3.2, -0.5], "r²SCAN+rVV10": [2.24, 2.24, -6.8, -2.9, -0.2], "optB88-vdW": [2.25, 2.25, -6.9, -3.0, -0.3], "RPBE": [1.75, 1.75, -1.6, 1.4, 3.5], "log10_prefactor": 16.8}], "(MeCp)*": [{"step": "(MeCp)* → cyclo[C(CH2)CHCHCHCH]* + H*", "values": "as above"}]}, "the_precursor_alone": {"about": "One dose and purge of the precursor on the clean face at 400 °C, in rev-vdW-DF2's simulation.", "gases_given_off_less_taken_up_per_nm2": {"H2(g)": 12, "Pt(MeCp)(CH3)3(g)": -2.4, "CH4(g)": 0.35, "cyclo[C(CH2)CHCHCHCH](g)": 0.07}, "left_on_each_nm2": {"CCHCHCHC*": 3.4, "CCHCHC*": 1.1}, "one_of_its_routes": "Pt(MeCp)(CH3)3(g) → Pt(s) + CCHCHCHC* + CCHCHC* + 11/2 H2(g)", "steps": [{"step": "Pt(MeCp)(CH3)3(g) → Pt(MeCp)(CH3)3*", "values": "as above"}, {"step": "Pt(MeCp)(CH3)3* → Pt(CH3)3* + (MeCp)*", "values": "as above"}, {"step": "(MeCp)* → cyclo[C(CH2)CHCHCHCH]* + H*", "values": "as above"}, {"step": "cyclo[C(CH2)CHCHCHCH]* → cyclo[C(CH2)CCHCHCH]* + H*", "values": "as above"}, {"step": "cyclo[C(CH2)CCHCHCH]* → cyclo[C(CH)CCHCHCH]* + H*", "values": "as above"}, {"step": "cyclo[C(CH)CCHCHCH]* → CHCCHCHCHC*", "values": "as above"}, {"step": "CHCCHCHCHC* → CCHCHCHC* + CH*", "values": "as above"}, {"step": "Pt(CH3)3* → Pt(CH3)2* + CH3*", "values": "as above"}, {"step": "Pt(CH3)2* → Pt(CH3)* + CH3*", "values": "as above"}, {"step": "Pt(CH3)* → Pt* + CH3*", "values": "as above"}, {"step": "CH3* → CH2* + H*", "times": "3", "values": "as above"}, {"step": "CH2* → CH* + H*", "times": "3", "values": "as above"}, {"step": "CH* → C* + H*", "times": "3", "values": "as above"}, {"step": "CH* + C* → CHC*", "values": "as above"}, {"step": "CHC* + H* → C2H2*", "values": "as above"}, {"step": "C2H2* + C* → CHCHC*", "values": "as above"}, {"step": "CHCHC* + C* → CCHCHC*", "values": "as above"}, {"step": "2 H* → H2*, with no saddle by assumption", "times": "11/2", "values": "as above"}, {"step": "H2* → H2(g)", "times": "11/2", "values": "as above"}, {"step": "Pt* → Pt(s)", "values": "as above"}]}, "by_thermodynamics": {"about": "Each reactant's most favourable overall reaction by itself or with the film, whatever its rate, among the calculated solids and this network's gases, by rev-vdW-DF2's free energy at 300 °C.", "Pt(MeCp)(CH3)3": {"reaction": "Pt(MeCp)(CH3)3(g) → Pt(s) + 5 C(s) + 4 CH4(g)", "electronic energy, and free energy at 200, 300 and 400 °C with each gas at 1 bar, in eV": {"rev-vdW-DF2": [-4.86, -6.52, -6.84, -7.13], "r²SCAN+rVV10": [-4.99, -6.66, -6.97, -7.27], "optB88-vdW": [-4.93, -6.59, -6.9, -7.2], "RPBE": [-4.33, -6.0, -6.31, -6.61]}, "agreement": "The functionals agree on the sign at 300 °C, where they differ by up to 0.66 eV, or 10% of its mean size."}, "HCOOH": {"reaction": "HCOOH(g) → 3/4 CO2(g) + 1/4 CH4(g) + 1/2 H2O(g)", "electronic energy, and free energy at 200, 300 and 400 °C with each gas at 1 bar, in eV": {"rev-vdW-DF2": [-0.48, -0.78, -0.84, -0.9], "r²SCAN+rVV10": [-0.51, -0.81, -0.87, -0.93], "optB88-vdW": [-0.5, -0.8, -0.86, -0.92], "RPBE": [-0.62, -0.92, -0.98, -1.04]}, "agreement": "The functionals agree on the sign at 300 °C, where they differ by up to 0.14 eV, or 16% of its mean size."}}, "decomposition_in_the_gas": {"method": "Single points in Gaussian bases in our DFT code, on PBE0-D3(BJ) structures, for the single steps that a search with the learned potential OrbMol-v2 found likeliest. Saddles have transition-state theory's rates, and bonds that break without one a ceiling, from rejoining at every collision. The rates are for 10 Pa of the vapour in 100 Pa of N2, and are forward ones alone, so less is lost where the products rejoin. Surfaces, chains and routes of several steps aren't counted, and can be far faster. Against 5 measured rates of silanes' and aluminium alkyls' eliminations at high pressure, the rates were off by a mean factor of 18.1 in ωB97M-V, 19.8 in PBE0-D3(BJ) and 86.0 in r²SCAN-D4. As free-energy barriers, in ωB97M-V, 8 differences between them of over 0.2 eV (0.68 on average) were 29% off, and 100% had the right sign. So ωB97M-V missed our pass mark (tenfold, with differences under 50% off and 85% right in sign). No transition metal's rate was checked, nor the slowing at low pressure. These rates aren't in the simulation.", "Pt(MeCp)(CH3)3": {"fastest_at_400_°C": "Pt(MeCp)(CH3)3 → Pt(MeCp)(CH3)2 + CH3", "doubts": ["The total lacks Pt(MeCp)(CH3)3 → Pt(MeCp)(CH2)(CH3) + CH4, which has no rate but may be faster."], "log10 of a ceiling on the calculated channels' forward rate per second at 200, 300 and 400 °C": {"ωB97M-V": [-5.0, -0.8, 2.1], "PBE0-D3(BJ)": [-4.4, -0.4, 2.5], "r²SCAN-D4": [-3.2, 0.7, 3.4], "ωB97M(2)": [-6.5, -2.1, 1.0], "CCSD(T)": [-6.0, -1.7, 1.4]}}, "HCOOH": {"fastest_at_400_°C": "HCOOH → H2O + CO", "log10 of the calculated channels' forward rate per second at 200, 300 and 400 °C": {"ωB97M-V": [-18.4, -13.1, -9.4], "PBE0-D3(BJ)": [-18.0, -12.8, -9.1], "r²SCAN-D4": [-16.7, -11.7, -8.2], "ωB97M(2)": [-18.3, -13.0, -9.3], "CCSD(T)": [-18.4, -13.1, -9.3]}}}}, "simulated_growth": {"about": "Simulated every 25 °C. Growth is the metal's atoms a nm² in the last cycle, and counts from 0.15. It's unlimited, as in chemical vapour deposition, if it's over 30 or if a dose of the precursor by itself still deposits over a quarter as much after 200 to 1,900 s of it, on the shared steps, which lack any traps or routes that this cycle's add. That deposit may then still be changing, by tenfold or more. What one reactant deposits otherwise is named at about that share, and etching is a net loss of the metal. Such rates assume an endless supply of gas. Self-limited growth needn't be saturated, since the cycle may clear the residues that stop a reactant by itself. A window is where growth is self-limited, the metal's share of the deposit is within 9 at.% of the film's, the precursor doesn't go on depositing with its residues, and no foreign solid is named. One is named only if it's favoured at the end of every dose (in unlimited growth, of the precursor's), among the elements and the incomplete set of compounds, nearly all binary, that were calculated. The face also has to hold over one atom a nm² of each of its foreign elements, even if only in whole ligands, so a solid may be favoured within a window too. Of several, the one that gains most for each of its atoms is named, though another may be more stable. Where the cycles swing, and no solid passes that test in all of them, one that passes it in over half of them is named. All four functionals put every checked deposition from a halide, a carbonyl or RuO4 too far uphill, by about half of its enthalpy's mean size, so a lack of growth, or etching, may be false even where they agree.", "doubt": "The precursor's carbon has no sink in the model's main runs, so any that stays shuts the face, and limits the growth by assumption. A lack of deposition by the precursor alone, or a window's upper end, is therefore no sign that it's stable. In the other limit, if its carbon can also become graphite with no barrier, which may be too easy, the precursor alone first goes on depositing at 425 °C in rev-vdW-DF2. Only bare C atoms and chains become graphite, so any other fragments can jam the face, and delay that by over 100 K.", "rev-vdW-DF2": {"outcomes": {"50 to 375 °C": "no growth of Pt, with solid C favoured", "400 to 425 °C": "self-limited growth, with solid C favoured", "450 to 650 °C": "self-limited growth"}, "°C": [100, 150, 200, 250, 300, 350, 400], "Pt in a cycle": [0, 0, 0, 0, 0, 0, 0.35], "Pt from the precursor alone, with no sink for its carbon": [0, 0.0052, 0, 0, 0, 0, 0], "Pt from the precursor alone, if its residues can form solids, and its carbon graphite, with no barrier": [0.006, 0.0087, 0, 0, 0, 0, 0.029], "C left in broken ligands by its first dose": [10, 10, 12, 17, 20, 20, 21], "at_375_°C_where_the_cycles_give_no_growth": {"left_on_each_nm2": {"CCHCHCHC*": 3.6, "CCHCHC*": 0.82}, "most_limiting_step": "OH* + C* → COH*, in the dose and purge of HCOOH. Its barrier on the bare face is 0.71 eV. Made ten times faster both ways, it raises the growth a few cycles later from 0.037 to 0.56, the most of 35 tried that pile up no residue. Over the last 20 of 200 more cycles the mean growth is 0.56 with that haste, and 0.037 without."}}, "r²SCAN+rVV10": {"outcomes": {"50 to 525 °C": "no growth of Pt, with solid C favoured", "550 to 650 °C": "self-limited growth"}, "°C": [100, 150, 200, 250, 300, 350, 400], "Pt in a cycle": [0, 0.0061, 0, 0, 0, 0, 0], "Pt from the precursor alone, with no sink for its carbon": [0, 0, 0, 0, 0, 0, 0], "Pt from the precursor alone, if its residues can form solids, and its carbon graphite, with no barrier": [0.011, 0.0058, 0, 0, 0, 0, 0], "where_the_layer_swings_from_cycle_to_cycle_so_that_the_last_ones'_mean_is_given": "525 °C", "C left in broken ligands by its first dose": [11, 11, 13, 16, 20, 20, 20], "at_400_°C_where_the_cycles_give_no_growth": {"left_on_each_nm2": {"CCHCHCHC*": 3.3, "CCHCHC*": 1.1}, "most_limiting_step": "The face is still slowly filling with C, of which the doses remove less than they bring."}}, "optB88-vdW": {"outcomes": {"50 to 400 °C": "no growth of Pt, with solid C favoured", "425 to 450 °C": "self-limited growth, with solid C favoured", "475 to 650 °C": "self-limited growth"}, "°C": [100, 150, 200, 250, 300, 350, 400], "Pt in a cycle": [0.0091, 0, 0, 0, 0, 0, 0], "Pt from the precursor alone, with no sink for its carbon": [0.0076, 0.014, 0, 0, 0, 0, 0], "Pt from the precursor alone, if its residues can form solids, and its carbon graphite, with no barrier": [0.0076, 0.015, 0.0089, 0.044, 0.026, 0.029, 1.4], "still_changing_in_the_last_cycle": "150 °C", "earlier_cycles_that_did_grow_where_the_last_doesn't,_if_ten_or_more": {"200 °C": 12}, "C left in broken ligands by its first dose": [10, 11, 13, 14, 20, 21, 22], "at_400_°C_where_the_cycles_give_no_growth": {"left_on_each_nm2": {"CCHCHCHC*": 4.5}, "most_limiting_step": "Pt(MeCp)(CH3)3* → Pt(CH3)3* + (MeCp)*, in the dose and purge of Pt(MeCp)(CH3)3. Its barrier on the bare face is 0.44 eV. Made ten times faster both ways, it raises the growth a few cycles later from 0.00087 to 0.0074, the most of 29 tried that pile up no residue. Over the last 20 of 200 more cycles the mean growth is 0.0032 with that haste, and 0.00062 without."}}, "RPBE": {"outcomes": {"50 to 650 °C": "no growth of Pt"}, "°C": [100, 150, 200, 250, 300, 350, 400], "Pt in a cycle": [0, 0, 0, 0, 0, 0, 0], "Pt from the precursor alone, with no sink for its carbon": [0, 0, 0, 0, 0, 0, 0], "Pt from the precursor alone, if its residues can form solids, and its carbon graphite, with no barrier": [0, 0, 0, 0, 0, 0, 0], "C left in broken ligands by its first dose": [0, 0, 0, 0, 0, 0, 0], "at_400_°C_where_the_cycles_give_no_growth": {"left_on_each_nm2": {}, "most_limiting_step": "Pt(MeCp)(CH3)3* → Pt(MeCp)(CH3)2* + CH3*, in the dose and purge of Pt(MeCp)(CH3)3. Its barrier on the bare face is 0.32 eV. Made ten times faster both ways, it raises the growth a few cycles later from 8.3e-07 to 7.7e-06, the most of 37 tried that pile up no residue. Over the last 20 of 200 more cycles the mean growth is 7.7e-06 with that haste, and 8.3e-07 without."}}, "rev-vdW-DF2, if every adsorbate crowds every other": {"50 to 325 °C": "no growth of Pt, with solid C favoured", "350 to 400 °C": "self-limited growth, with solid C favoured", "425 to 650 °C": "self-limited growth"}}, "one_simulated_cycle": {"about": "Cycle 8 of rev-vdW-DF2's simulation at 400 °C, on each nm². Only the largest amounts are given.", "doses": [{"dose": "Pt(MeCp)(CH3)3", "gases_given_off_less_taken_up": {"H2(g)": 1.6, "Pt(MeCp)(CH3)3(g)": -0.35, "cyclo[C(CH2)CHCHCHCH](g)": 0.07}, "left_after_its_purge": {"CCHCHCHC*": 3.4, "CCHCHC*": 1.1}}, {"dose": "HCOOH", "gases_given_off_less_taken_up": {"HCOOH(g)": -8600, "H2(g)": 8300, "CO2(g)": 8300, "CO(g)": 250, "H2O(g)": 250}, "left_after_its_purge": {"CCHCHCHC*": 2.4, "CCHCHC*": 1.4, "C*": 0.44}}]}, "simulated_window_up_to_400_°C": {"rev-vdW-DF2": "none", "r²SCAN+rVV10": "none", "optB88-vdW": "none", "RPBE": "none", "agreement": "No functional has one.", "rev-vdW-DF2, if every adsorbate crowds every other": "none", "rev-vdW-DF2, if the steps whose tops weren't found have no barrier": "none", "self-limited growth, without the window's other conditions": {"rev-vdW-DF2": "400 °C", "r²SCAN+rVV10": "none", "optB88-vdW": "none", "RPBE": "none"}}}